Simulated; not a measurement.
{"formula": "BiOBr", "space_group": "P4/nmm", "property": "relaxed structure and ground state", "method": {"name": "optB86b-vdW", "program": "VASP 6.6.1", "in_general": "The crystal is relaxed with density functional theory in VASP, a plane-wave PAW code, using optB86b-vdW, a nonlocal van der Waals functional, with spin. DFT starts from a learned potential's guess (PET-MAD or PET-OMat) where that lies near the starting structure, and from the starting structure too where the guess goes far. A few collinear magnetic orders are tried wherever a moment survives, and the relaxation keeps the starting symmetry unless such an order lowers it. All this is at 0 K, for perfectly ordered crystals, without zero-point energy, spin–orbit coupling or a Hubbard U. VASP gives the energies, forces and stresses, and our own optimiser moves the atoms and the cell, with the stress corrected for the finite cutoff.", "caveats": ["Spin–orbit coupling, which is left out, may narrow this gap. In our tests on 266 insulators with bismuth, pooled over methods from PBE and r²SCAN to hybrids and G₀W₀, it took 0.45 eV off the gap in the median, and up to 1.7."]}, "values": {"volume_Å3_per_atom": 21.16, "density_g_per_cm3": 7.98, "formation_energy_eV_per_atom": -1.235, "band_gap_eV": 2.14, "least_direct_gap_eV": 2.31, "magnetic_order": "none"}, "structure": {"origin_choice": 2, "cell": {"a": 3.94, "c": 8.178}, "sites": [["Bi", "2c", 0.25, 0.25, 0.154], ["O", "2a", 0.75, 0.25, 0], ["Br", "2c", 0.25, 0.25, 0.6562]], "relaxed_in": "optB86b-vdW", "starting_structure": "a measured one from the Crystallography Open Database", "before_relaxation": {"space_group": "P4/nmm", "origin_choice": 2, "cell": {"a": 3.916, "c": 8.077}, "sites": [["Bi", "2c", 0.25, 0.25, 0.154], ["O", "2a", 0.75, 0.25, 0], ["Br", "2c", 0.25, 0.25, 0.653]]}}, "measured": ["Measured at an unlisted temperature: a = 3.916 Å and c = 8.077 Å (Wyckoff, Crystal Structures, volume 1, 1963; COD 9009161). The relaxed volume is 2.5% larger. In the measured cell, the relaxed fractional coordinates put every atom within 0.03 Å of its measured place."], "notes_on_the_results": {"notes": ["Relaxed BiOBr: space group P4/nmm, 6 atoms in the primitive cell, 21.16 Å³ per atom, 7.98 g/cm³", "Neighbours: Bi has 4 O at 2.34 Å and 4 Br at 3.19 Å [BiO₄Br₄ square antiprism]. O has 4 Bi at 2.34 Å. Br has 4 Bi at 3.19 Å. The shortest Bi–Bi distance is 3.76 Å.", "The strongest bonds, judged by their lengths, form layers, and the shortest contact between those is Br–Br at 3.78 Å.", "Formation energy: −1.235 eV per atom, from rhombohedral Bi (space group R-3m), O₂ molecules and solid Br₂ (space group Cmce).", "Magnetism: no moments survive from a start with parallel spins.", "Band gap (optB86b-vdW): 2.14 eV, indirect, from a point near k = (0.41, 0, 0.5) to Z. The least direct gap is 2.31 eV, at Z. Spin–orbit coupling, which is left out, may narrow this gap. In our tests on 266 insulators with bismuth, pooled over methods from PBE and r²SCAN to hybrids and G₀W₀, it took 0.45 eV off the gap in the median, and up to 1.7. Here k is in the reciprocal axes of the conventional cell."]}, "run_times": {"this_calculation": ["VASP, optB86b-vdW single point (6 atoms, 75 k-points, spin-polarised, light settings): 37 s on 16 vCPUs (Intel Xeon).", "The learned potential PET-OMat, finite-difference Hessian to precondition DFT's relaxation, 2 runs (6 atoms): 11 to 12 s each on 4 vCPUs (AMD EPYC).", "VASP, optB86b-vdW relaxation, 2 runs (6 atoms, 3 steps): 75 s (75 k-points) and 1.9 min (192 k-points) on 16 vCPUs (AMD EPYC).", "VASP, optB86b-vdW single point with band energies (6 atoms, 64 k-points, bands at 93 k-points): 59 s on 16 vCPUs (AMD EPYC).", "Together these used 77 vCPU-minutes."]}}